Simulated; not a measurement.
{"material": "amorphous Si₀.₈Al₀.₂O₁.₉ on InGaAs₂", "family": "amorphous insulators on silicon, germanium and other cubic channels", "design": {"channel": "InGaAs2", "host": "Si", "guest": "Al", "share": 0.2, "nitrogen": 0}, "what": "one periodic stack of amorphous Si₀.₈Al₀.₂O₁.₉ and InGaAs₂(001), with two interfaces", "formula": "Al12Ga24In24As40O126Si48", "method": "A stack is periodic, with two abrupt interfaces on InGaAs₂(001), and has no native oxide, interlayer, hydrogen or fixed charge. Both of the channel's faces end in Ga and In. The insulator has just enough extra anions to take the electrons of the faces' cut bonds. The channel is an unstrained, ordered cell of eight atoms, and not a random alloy. The insulator was melted and quenched between the faces by the learned potential PET-MAD, with every mass set to 25 u, under restraints that keep the channel whole, its back bonds free of anions, the anions apart and the film unpolarised. Then r²SCAN relaxed it for up to about eight steps at one k-point, with the channel's inner planes held, and lined up the two sides by the potentials at their atoms. The insulator's edges are medians over 6 cells of the glass alone, which PET-MAD quenched and r²SCAN relaxed. They are from PBE0 with 1/ε∞ of exact exchange, in one snapshot of PET-MAD's zero-point and 300 K vibrations. The channel's edges are HSE06's at r²SCAN's lattice, with the valence edge raised as spin–orbit coupling raises r²SCAN's. The code is our DFT code, but for the channel's lattice and spin–orbit shift and the glass's ε∞, which are VASP's.", "check_against_measurements": {"summary": "This method failed its check, against internal photoemission from one group on 12 channels and photoemission from seven groups on silicon. Between channels, a change in the insulator's conduction edge over the channel's valence edge was 0.68 eV off (root mean square), where 0.5 was allowed and predicting no change gives 0.70. A change of insulator was 0.69 eV off for electrons, against 0.64, and 0.87 for holes, against 0.92. Without silica, both were about twice as far off as predicting no change. Against internal photoemission, the conduction edges of insulators other than silica lay 0.5 eV too low on silicon, on average, and 0.5 eV too high on germanium. Barriers for holes were 0.7 eV too high on average, and Al₂O₃'s and HfO₂'s on silicon 0.9 to 2.3 eV too high. Nine of the alloy channels weren't compared, SiGe among them. The channel's gap, which the barrier for electrons subtracts, is unchecked, as are the density, the permittivity and the bonds.", "properties": {}}, "caveats": ["The potential feels no long-range field, and it sets where the ions near the interface end up, and so the interface's dipole. Melting eight pairs again in r²SCAN moved their mean barriers by up to 0.7 eV, and the standard errors leave that out.", "A stack has a gap if r²SCAN gives it over 0.3 eV at its one k-point. The others are averaged in, and the mean is unsound if they are the majority.", "By our own rule, a cell is partly crystallised if its cations' strongest Bragg peak is over half a perfect crystal's. Glassy ones have 0.15 to 0.4 of it, and some lie between.", "The hybrid's gaps of these glasses can miss those of real films by about 2 eV either way. Silica's is 9.9 eV against a measured 8.9 (Afanas'ev and Stesmans, 2000)."], "this_stack": {"electron_barrier_ev": 4.165, "hole_barrier_ev": 4.291, "r2scan_gap_at_one_k_point_ev": 1.479}, "mean_of_all_stacks": {"electron_barrier_ev": 4.375, "hole_barrier_ev": 4.082, "percent_with_a_gap": 100.0}, "partly_crystallised": false, "strongest_bragg_peak_of_the_cations": 0.155, "mean_atom_of_the_channel_faces": {"bonds_to_insulator_anions": 2.25, "bonds_to_insulator_cations": 0.125, "bonds_along_the_face": 0.0, "share_with_under_four_bonds": 0.0}, "largest_force_left_ev_angstrom": 0.11, "quench_ps": 13.8, "structure_from_learned_potential": {"lattice_angstrom": [[11.782, 0.0, 0.0], [0.0, 11.782, 0.0], [0.0, 0.0, 34.438]], "sites_fractional": [["Ga", 0.9963, 0.9932, 0.4149], ["In", 0.2733, 0.2566, 0.4307], ["Ga", 0.015, 0.4905, 0.4253], ["In", 0.3099, 0.8071, 0.4298], ["Ga", 0.5267, 0.0055, 0.4235], ["In", 0.7335, 0.2552, 0.4318], ["Ga", 0.5062, 0.5003, 0.4164], ["In", 0.7795, 0.7573, 0.4279], ["As", 0.1333, 0.3698, 0.3843], ["As", 0.4004, 0.1299, 0.3852], ["As", 0.1323, 0.8723, 0.3831], ["As", 0.3875, 0.6423, 0.3837], ["As", 0.6209, 0.3689, 0.3798], ["As", 0.8859, 0.145, 0.3863], ["As", 0.6324, 0.8703, 0.3841], ["As", 0.891, 0.6184, 0.3843], ["Ga", 0.0072, 0.2555, 0.3417], ["In", 0.2578, 0.009, 0.342], ["Ga", 0.0049, 0.7468, 0.3424], ["In", 0.2542, 0.508, 0.3424], ["Ga", 0.5031, 0.2491, 0.3397], ["In", 0.7576, 0.0084, 0.3425], ["Ga", 0.5068, 0.7551, 0.341], ["In", 0.7536, 0.5047, 0.3411], ["As", 0.1151, 0.125, 0.2993], ["As", 0.385, 0.375, 0.2993], ["As", 0.1151, 0.625, 0.2993], ["As", 0.385, 0.875, 0.2993], ["As", 0.6151, 0.125, 0.2993], ["As", 0.885, 0.375, 0.2993], ["As", 0.6151, 0.625, 0.2993], ["As", 0.885, 0.875, 0.2993], ["Ga", 0.0, 0.0, 0.2566], ["In", 0.25, 0.25, 0.2566], ["Ga", 0.0, 0.5, 0.2566], ["In", 0.25, 0.75, 0.2566], ["Ga", 0.5, 0.0, 0.2566], ["In", 0.75, 0.25, 0.2566], ["Ga", 0.5, 0.5, 0.2566], ["In", 0.75, 0.75, 0.2566], ["As", 0.1151, 0.375, 0.2138], ["As", 0.385, 0.125, 0.2138], ["As", 0.1151, 0.875, 0.2138], ["As", 0.385, 0.625, 0.2138], ["As", 0.6151, 0.375, 0.2138], ["As", 0.885, 0.125, 0.2138], ["As", 0.6151, 0.875, 0.2138], ["As", 0.885, 0.625, 0.2138], ["Ga", 0.0, 0.25, 0.1711], ["In", 0.25, 0.0, 0.1711], ["Ga", 0.0, 0.75, 0.1711], ["In", 0.25, 0.5, 0.1711], ["Ga", 0.5, 0.25, 0.1711], ["In", 0.75, 0.0, 0.1711], ["Ga", 0.5, 0.75, 0.1711], ["In", 0.75, 0.5, 0.1711], ["As", 0.1151, 0.125, 0.1283], ["As", 0.385, 0.375, 0.1283], ["As", 0.1151, 0.625, 0.1283], ["As", 0.385, 0.875, 0.1283], ["As", 0.6151, 0.125, 0.1283], ["As", 0.885, 0.375, 0.1283], ["As", 0.6151, 0.625, 0.1283], ["As", 0.885, 0.875, 0.1283], ["Ga", 0.9996, 0.9977, 0.087], ["In", 0.2479, 0.2533, 0.0838], ["Ga", 0.9984, 0.499, 0.0876], ["In", 0.246, 0.7608, 0.0833], ["Ga", 0.4941, 0.0031, 0.0847], ["In", 0.7374, 0.2622, 0.0856], ["Ga", 0.4895, 0.5089, 0.0871], ["In", 0.7486, 0.7526, 0.0852], ["As", 0.1057, 0.383, 0.0426], ["As", 0.3708, 0.1207, 0.039], ["As", 0.1022, 0.8792, 0.0387], ["As", 0.3857, 0.633, 0.0408], ["As", 0.5936, 0.3856, 0.0443], ["As", 0.8731, 0.1203, 0.0514], ["As", 0.6204, 0.8853, 0.0434], ["As", 0.8719, 0.6066, 0.0432], ["Ga", 0.9746, 0.2457, 0.0094], ["In", 0.2104, 0.0271, 0.9915], ["Ga", 0.9802, 0.7307, 0.0027], ["In", 0.2175, 0.5379, 0.0023], ["Ga", 0.4902, 0.2503, 0.0001], ["In", 0.7566, 0.0083, 0.9982], ["Ga", 0.5404, 0.7345, 0.0033], ["In", 0.7254, 0.4951, 0.9961], ["O", 0.1491, 0.3149, 0.577], ["O", 0.9525, 0.7802, 0.4927], ["Si", 0.9541, 0.3614, 0.7988], ["Si", 0.925, 0.5341, 0.7051], ["Si", 0.5357, 0.4727, 0.5429], ["Si", 0.241, 0.0756, 0.828], ["Si", 0.3131, 0.3674, 0.9331], ["O", 0.6535, 0.6324, 0.6441], ["O", 0.8557, 0.4125, 0.715], ["Si", 0.0226, 0.7332, 0.5301], ["O", 0.5365, 0.6213, 0.7888], ["O", 0.2168, 0.0954, 0.4456], ["O", 0.9477, 0.7064, 0.5666], ["O", 0.4093, 0.4921, 0.523], ["Si", 0.4588, 0.9645, 0.7253], ["O", 0.5657, 0.9074, 0.7023], ["O", 0.3087, 0.0176, 0.9443], ["O", 0.9465, 0.3208, 0.618], ["O", 0.2767, 0.75, 0.9438], ["O", 0.2839, 0.0293, 0.8684], ["Si", 0.0436, 0.1831, 0.8506], ["O", 0.9276, 0.7291, 0.7737], ["Si", 0.1318, 0.7976, 0.6676], ["Si", 0.1671, 0.6337, 0.4761], ["Si", 0.9348, 0.9128, 0.4854], ["O", 0.6835, 0.0392, 0.8726], ["O", 0.3637, 0.8694, 0.7342], ["O", 0.2387, 0.4679, 0.951], ["Al", 0.6677, 0.39, 0.8951], ["O", 0.7252, 0.2679, 0.6022], ["O", 0.1153, 0.6985, 0.8923], ["O", 0.6256, 0.9389, 0.4959], ["O", 0.5233, 0.7272, 0.4944], ["O", 0.4806, 0.8812, 0.5467], ["Al", 0.2138, 0.2573, 0.5343], ["Al", 0.4787, 0.2123, 0.5506], ["O", 0.7633, 0.0213, 0.701], ["O", 0.1562, 0.8004, 0.7607], ["O", 0.8841, 0.9818, 0.5214], ["Si", 0.8494, 0.2233, 0.6116], ["O", 0.829, 0.6291, 0.6979], ["O", 0.9594, 0.9441, 0.7684], ["Al", 0.3746, 0.2129, 0.717], ["Al", 0.9534, 0.3418, 0.6715], ["Si", 0.2121, 0.8988, 0.5487], ["O", 0.4056, 0.8686, 0.8954], ["Si", 0.9474, 0.3997, 0.8878], ["Si", 0.6038, 0.2271, 0.6209], ["O", 0.4103, 0.3178, 0.9616], ["O", 0.2218, 0.2658, 0.9215], ["O", 0.08, 0.1755, 0.9732], ["O", 0.2604, 0.1305, 0.6352], ["Si", 0.9975, 0.6068, 0.7832], ["O", 0.4481, 0.3498, 0.7018], ["O", 0.8679, 0.6612, 0.628], ["O", 0.3856, 0.9374, 0.6162], ["O", 0.7753, 0.3482, 0.4787], ["Al", 0.7322, 0.7629, 0.943], ["O", 0.7154, 0.7125, 0.8959], ["O", 0.7403, 0.6294, 0.763], ["Si", 0.4732, 0.1198, 0.7894], ["Si", 0.4143, 0.8356, 0.5857], ["O", 0.0837, 0.8635, 0.9408], ["O", 0.0847, 0.6226, 0.4391], ["O", 0.38, 0.5717, 0.8375], ["O", 0.1717, 0.1954, 0.8351], ["O", 0.8962, 0.9422, 0.9038], ["O", 0.9673, 0.1098, 0.8215], ["O", 0.9336, 0.3834, 0.539], ["O", 0.046, 0.2661, 0.6983], ["Si", 0.0361, 0.0385, 0.7873], ["O", 0.9278, 0.9697, 0.9814], ["Si", 0.0347, 0.6316, 0.8626], ["O", 0.8396, 0.3074, 0.9894], ["Si", 0.6191, 0.0776, 0.4977], ["Si", 0.5846, 0.1321, 0.8718], ["O", 0.6317, 0.1087, 0.4505], ["O", 0.3982, 0.458, 0.7726], ["O", 0.629, 0.2528, 0.8859], ["O", 0.6314, 0.1455, 0.6577], ["O", 0.294, 0.799, 0.5654], ["O", 0.2452, 0.2596, 0.7316], ["O", 0.5172, 0.0105, 0.7659], ["Si", 0.7725, 0.6864, 0.6591], ["O", 0.1879, 0.9173, 0.6529], ["O", 0.5434, 0.1496, 0.8269], ["O", 0.4049, 0.0749, 0.7044], ["O", 0.6331, 0.1866, 0.988], ["O", 0.906, 0.6765, 0.8602], ["O", 0.4765, 0.7332, 0.6089], ["Si", 0.7687, 0.6835, 0.8547], ["Si", 0.7366, 0.1478, 0.6871], ["O", 0.4404, 0.9088, 0.4605], ["O", 0.8881, 0.7673, 0.9563], ["O", 0.4569, 0.5392, 0.6544], ["Si", 0.3709, 0.0016, 0.9035], ["O", 0.0875, 0.724, 0.6305], ["O", 0.719, 0.1258, 0.5248], ["O", 0.1999, 0.9966, 0.5811], ["O", 0.4735, 0.2306, 0.7597], ["O", 0.7466, 0.8177, 0.6695], ["O", 0.0011, 0.3363, 0.9251], ["O", 0.0969, 0.625, 0.5167], ["Si", 0.4405, 0.4022, 0.6563], ["O", 0.0627, 0.3338, 0.7727], ["O", 0.8721, 0.9161, 0.4427], ["O", 0.4214, 0.4037, 0.4484], ["O", 0.6084, 0.5885, 0.4411], ["Si", 0.4038, 0.7614, 0.9246], ["O", 0.7098, 0.2339, 0.7216], ["O", 0.5508, 0.3395, 0.5443], ["Si", 0.5117, 0.8617, 0.5011], ["Al", 0.7625, 0.3441, 0.7478], ["O", 0.3347, 0.2301, 0.5626], ["Si", 0.4029, 0.5821, 0.7912], ["O", 0.53, 0.1534, 0.5926], ["Si", 0.9907, 0.6507, 0.6075], ["Si", 0.7861, 0.7544, 0.7755], ["O", 0.2312, 0.7333, 0.6937], ["O", 0.9897, 0.3892, 0.4643], ["O", 0.8471, 0.1962, 0.6601], ["Al", 0.0212, 0.3976, 0.5791], ["O", 0.2348, 0.7512, 0.4778], ["O", 0.7423, 0.7103, 0.4825], ["O", 0.9831, 0.3161, 0.8467], ["O", 0.0493, 0.9848, 0.4706], ["O", 0.0221, 0.8214, 0.6949], ["Si", 0.8544, 0.1129, 0.5319], ["O", 0.2488, 0.962, 0.5084], ["O", 0.3629, 0.4193, 0.8929], ["Si", 0.7359, 0.2494, 0.9637], ["O", 0.1477, 0.9897, 0.8102], ["O", 0.4302, 0.6395, 0.9059], ["O", 0.6721, 0.6657, 0.9784], ["O", 0.7093, 0.9132, 0.947], ["O", 0.6274, 0.5378, 0.5161], ["Si", 0.1123, 0.2468, 0.7379], ["O", 0.6407, 0.4303, 0.7666], ["O", 0.5663, 0.4843, 0.8788], ["Si", 0.1443, 0.7395, 0.936], ["O", 0.7865, 0.1401, 0.9405], ["O", 0.09, 0.8471, 0.5414], ["O", 0.3292, 0.6679, 0.765], ["O", 0.0856, 0.6356, 0.818], ["O", 0.2738, 0.3227, 0.4925], ["O", 0.9164, 0.1957, 0.5014], ["O", 0.0816, 0.1222, 0.7541], ["Si", 0.3457, 0.4411, 0.4859], ["Si", 0.4373, 0.5276, 0.8784], ["Si", 0.9029, 0.3368, 0.4963], ["O", 0.8862, 0.1351, 0.5778], ["Si", 0.2603, 0.9981, 0.6238], ["O", 0.8378, 0.3032, 0.788], ["O", 0.3401, 0.1008, 0.7977], ["O", 0.0187, 0.5704, 0.7386], ["Si", 0.5322, 0.6128, 0.6228], ["Al", 0.4975, 0.3768, 0.7512], ["O", 0.6846, 0.3739, 0.9476], ["Si", 0.9478, 0.8946, 0.9433], ["O", 0.5492, 0.3446, 0.6359], ["Si", 0.6279, 0.6382, 0.4844], ["O", 0.2545, 0.5301, 0.471], ["O", 0.1341, 0.1504, 0.5155], ["Si", 0.0925, 0.2318, 0.93], ["O", 0.4785, 0.0864, 0.8983], ["O", 0.7169, 0.5682, 0.833], ["Si", 0.168, 0.0527, 0.4861], ["O", 0.931, 0.4973, 0.8015], ["O", 0.0448, 0.1479, 0.8956], ["O", 0.4983, 0.1239, 0.5109], ["O", 0.0416, 0.5307, 0.5959], ["Si", 0.2708, 0.7673, 0.7383], ["O", 0.8155, 0.4173, 0.8866], ["O", 0.0291, 0.5045, 0.8794], ["O", 0.9915, 0.4862, 0.6687], ["O", 0.7463, 0.8473, 0.7455], ["Al", 0.266, 0.256, 0.6086], ["Si", 0.7025, 0.8984, 0.7042], ["O", 0.3246, 0.3583, 0.6381], ["Al", 0.0225, 0.8328, 0.7445], ["O", 0.5406, 0.5352, 0.5845], ["Si", 0.6562, 0.5589, 0.7906], ["Al", 0.767, 0.0126, 0.9116], ["O", 0.7522, 0.7791, 0.8201], ["O", 0.4896, 0.7929, 0.9588], ["O", 0.0975, 0.6603, 0.9729]]}, "structure_after_r2scan": {"lattice_angstrom": [[11.782, 0.0, 0.0], [0.0, 11.782, 0.0], [0.0, 0.0, 34.438]], "sites_fractional": [["Ga", 0.9919, 0.9906, 0.4154], ["In", 0.2699, 0.2516, 0.4314], ["Ga", 0.0123, 0.4892, 0.4262], ["In", 0.3046, 0.8042, 0.4309], ["Ga", 0.5205, 0.0017, 0.424], ["In", 0.7299, 0.2508, 0.4329], ["Ga", 0.4991, 0.4977, 0.4166], ["In", 0.7734, 0.7534, 0.4287], ["As", 0.1302, 0.3667, 0.3853], ["As", 0.3975, 0.1279, 0.3853], ["As", 0.1282, 0.8685, 0.3842], ["As", 0.3835, 0.6411, 0.3839], ["As", 0.6167, 0.366, 0.381], ["As", 0.8833, 0.1433, 0.387], ["As", 0.6274, 0.8669, 0.3848], ["As", 0.8879, 0.6161, 0.3851], ["Ga", 0.0057, 0.2543, 0.3419], ["In", 0.2538, 0.0057, 0.3427], ["Ga", 0.0014, 0.7441, 0.3426], ["In", 0.2512, 0.5049, 0.343], ["Ga", 0.5014, 0.2477, 0.3397], ["In", 0.7545, 0.0056, 0.3432], ["Ga", 0.5042, 0.7525, 0.341], ["In", 0.7503, 0.5013, 0.3419], ["As", 0.1151, 0.125, 0.2993], ["As", 0.385, 0.375, 0.2993], ["As", 0.1151, 0.625, 0.2993], ["As", 0.385, 0.875, 0.2993], ["As", 0.6151, 0.125, 0.2993], ["As", 0.885, 0.375, 0.2993], ["As", 0.6151, 0.625, 0.2993], ["As", 0.885, 0.875, 0.2993], ["Ga", 0.0, 0.0, 0.2566], ["In", 0.25, 0.25, 0.2566], ["Ga", 0.0, 0.5, 0.2566], ["In", 0.25, 0.75, 0.2566], ["Ga", 0.5, 0.0, 0.2566], ["In", 0.75, 0.25, 0.2566], ["Ga", 0.5, 0.5, 0.2566], ["In", 0.75, 0.75, 0.2566], ["As", 0.1151, 0.375, 0.2138], ["As", 0.385, 0.125, 0.2138], ["As", 0.1151, 0.875, 0.2138], ["As", 0.385, 0.625, 0.2138], ["As", 0.6151, 0.375, 0.2138], ["As", 0.885, 0.125, 0.2138], ["As", 0.6151, 0.875, 0.2138], ["As", 0.885, 0.625, 0.2138], ["Ga", 0.0, 0.25, 0.1711], ["In", 0.25, 0.0, 0.1711], ["Ga", 0.0, 0.75, 0.1711], ["In", 0.25, 0.5, 0.1711], ["Ga", 0.5, 0.25, 0.1711], ["In", 0.75, 0.0, 0.1711], ["Ga", 0.5, 0.75, 0.1711], ["In", 0.75, 0.5, 0.1711], ["As", 0.1151, 0.125, 0.1283], ["As", 0.385, 0.375, 0.1283], ["As", 0.1151, 0.625, 0.1283], ["As", 0.385, 0.875, 0.1283], ["As", 0.6151, 0.125, 0.1283], ["As", 0.885, 0.375, 0.1283], ["As", 0.6151, 0.625, 0.1283], ["As", 0.885, 0.875, 0.1283], ["Ga", 0.0003, 0.9967, 0.0867], ["In", 0.249, 0.2521, 0.0839], ["Ga", 0.9985, 0.4988, 0.0873], ["In", 0.2471, 0.7591, 0.0833], ["Ga", 0.4942, 0.0021, 0.0849], ["In", 0.7391, 0.261, 0.086], ["Ga", 0.49, 0.5077, 0.087], ["In", 0.7493, 0.7514, 0.0854], ["As", 0.1054, 0.3804, 0.0427], ["As", 0.3718, 0.1175, 0.0395], ["As", 0.1022, 0.8758, 0.0386], ["As", 0.386, 0.6303, 0.0408], ["As", 0.595, 0.383, 0.0446], ["As", 0.8718, 0.1177, 0.0512], ["As", 0.619, 0.8823, 0.0436], ["As", 0.8704, 0.6041, 0.0432], ["Ga", 0.974, 0.244, 0.01], ["In", 0.2123, 0.0215, 0.992], ["Ga", 0.9795, 0.7283, 0.0029], ["In", 0.217, 0.5353, 0.0026], ["Ga", 0.4928, 0.2466, 0.0011], ["In", 0.7533, 0.006, 0.9985], ["Ga", 0.5404, 0.7305, 0.0033], ["In", 0.7263, 0.4912, 0.9961], ["O", 0.1433, 0.3085, 0.5783], ["O", 0.9423, 0.778, 0.494], ["Si", 0.9489, 0.3495, 0.8002], ["Si", 0.919, 0.5202, 0.706], ["Si", 0.5271, 0.4692, 0.5435], ["Si", 0.2393, 0.0673, 0.8305], ["Si", 0.3138, 0.3615, 0.9342], ["O", 0.6444, 0.6226, 0.6452], ["O", 0.8511, 0.399, 0.7169], ["Si", 0.0142, 0.7316, 0.531], ["O", 0.5313, 0.6116, 0.7893], ["O", 0.2109, 0.0914, 0.4466], ["O", 0.9426, 0.705, 0.5685], ["O", 0.4027, 0.4912, 0.5227], ["Si", 0.4576, 0.9536, 0.7261], ["O", 0.5647, 0.8974, 0.703], ["O", 0.3181, 0.011, 0.9466], ["O", 0.9413, 0.314, 0.6185], ["O", 0.2745, 0.7443, 0.9438], ["O", 0.2753, 0.0229, 0.872], ["Si", 0.0432, 0.1765, 0.8523], ["O", 0.9235, 0.7169, 0.7745], ["Si", 0.1246, 0.7914, 0.6697], ["Si", 0.1618, 0.6301, 0.4772], ["Si", 0.9272, 0.9104, 0.4857], ["O", 0.6854, 0.0346, 0.873], ["O", 0.3636, 0.8576, 0.7351], ["O", 0.2405, 0.4634, 0.9518], ["Al", 0.6652, 0.384, 0.8955], ["O", 0.7189, 0.2683, 0.6038], ["O", 0.1108, 0.6948, 0.8926], ["O", 0.6191, 0.9355, 0.498], ["O", 0.5174, 0.7235, 0.4946], ["O", 0.4727, 0.8736, 0.5479], ["Al", 0.2089, 0.2503, 0.5357], ["Al", 0.4718, 0.2069, 0.5514], ["O", 0.7613, 0.0111, 0.6995], ["O", 0.1555, 0.7931, 0.7623], ["O", 0.8743, 0.9803, 0.5211], ["Si", 0.8423, 0.2193, 0.612], ["O", 0.8222, 0.614, 0.6981], ["O", 0.9559, 0.9304, 0.773], ["Al", 0.3697, 0.2011, 0.718], ["Al", 0.9489, 0.3283, 0.6723], ["Si", 0.205, 0.8948, 0.5497], ["O", 0.4042, 0.8621, 0.8953], ["Si", 0.9459, 0.3933, 0.8887], ["Si", 0.5983, 0.2223, 0.6217], ["O", 0.4116, 0.3126, 0.9625], ["O", 0.222, 0.2603, 0.923], ["O", 0.0796, 0.1719, 0.9744], ["O", 0.2538, 0.1232, 0.6372], ["Si", 0.9925, 0.594, 0.7839], ["O", 0.4411, 0.3395, 0.7031], ["O", 0.8593, 0.6453, 0.6281], ["O", 0.3777, 0.9301, 0.6175], ["O", 0.7722, 0.3493, 0.4787], ["Al", 0.7315, 0.7596, 0.9432], ["O", 0.7136, 0.7077, 0.8962], ["O", 0.7339, 0.6222, 0.7633], ["Si", 0.4731, 0.1094, 0.7905], ["Si", 0.4058, 0.8283, 0.5868], ["O", 0.083, 0.8598, 0.942], ["O", 0.0806, 0.623, 0.4397], ["O", 0.3757, 0.5635, 0.8383], ["O", 0.1704, 0.1881, 0.836], ["O", 0.8979, 0.9395, 0.9044], ["O", 0.966, 0.1017, 0.824], ["O", 0.9298, 0.3791, 0.5396], ["O", 0.042, 0.2529, 0.699], ["Si", 0.0324, 0.028, 0.7901], ["O", 0.9246, 0.9646, 0.9823], ["Si", 0.0315, 0.6255, 0.863], ["O", 0.8395, 0.3066, 0.9896], ["Si", 0.6109, 0.074, 0.4982], ["Si", 0.5855, 0.126, 0.8714], ["O", 0.6254, 0.1038, 0.4511], ["O", 0.3943, 0.4465, 0.7742], ["O", 0.6255, 0.2475, 0.8862], ["O", 0.6273, 0.1406, 0.6583], ["O", 0.2848, 0.7938, 0.5667], ["O", 0.2396, 0.2424, 0.7337], ["O", 0.5154, 0.9999, 0.7667], ["Si", 0.7656, 0.6729, 0.6597], ["O", 0.1803, 0.9101, 0.6541], ["O", 0.5503, 0.1433, 0.8259], ["O", 0.4026, 0.0636, 0.7052], ["O", 0.6354, 0.1811, 0.9884], ["O", 0.9028, 0.6696, 0.8601], ["O", 0.4667, 0.7258, 0.6106], ["Si", 0.7656, 0.6773, 0.8549], ["Si", 0.7327, 0.139, 0.6875], ["O", 0.436, 0.9055, 0.4614], ["O", 0.8873, 0.763, 0.9562], ["O", 0.4476, 0.5312, 0.6559], ["Si", 0.3711, 0.9949, 0.9043], ["O", 0.0774, 0.7171, 0.6332], ["O", 0.7105, 0.1262, 0.5247], ["O", 0.1927, 0.9916, 0.5824], ["O", 0.4681, 0.2195, 0.7604], ["O", 0.7442, 0.8053, 0.6699], ["O", 0.0008, 0.3316, 0.9261], ["O", 0.0887, 0.6245, 0.5172], ["Si", 0.4309, 0.3941, 0.6579], ["O", 0.0563, 0.32, 0.7737], ["O", 0.8667, 0.9134, 0.4427], ["O", 0.4117, 0.4015, 0.4483], ["O", 0.602, 0.5823, 0.4423], ["Si", 0.4016, 0.7554, 0.9249], ["O", 0.7068, 0.2205, 0.7234], ["O", 0.5402, 0.3356, 0.5448], ["Si", 0.5054, 0.8574, 0.5021], ["Al", 0.7575, 0.3317, 0.7498], ["O", 0.328, 0.2209, 0.5648], ["Si", 0.3982, 0.5716, 0.7921], ["O", 0.5286, 0.1473, 0.5925], ["Si", 0.9841, 0.6441, 0.6086], ["Si", 0.783, 0.7458, 0.7759], ["O", 0.2255, 0.7263, 0.6948], ["O", 0.9884, 0.3861, 0.465], ["O", 0.8419, 0.1904, 0.6605], ["Al", 0.0158, 0.3919, 0.5801], ["O", 0.2366, 0.743, 0.4794], ["O", 0.7363, 0.7053, 0.4833], ["O", 0.982, 0.3085, 0.848], ["O", 0.0437, 0.9798, 0.4714], ["O", 0.0175, 0.8157, 0.6979], ["Si", 0.8456, 0.1113, 0.5317], ["O", 0.243, 0.9576, 0.5094], ["O", 0.3625, 0.412, 0.8938], ["Si", 0.7367, 0.2462, 0.9639], ["O", 0.1468, 0.9821, 0.8119], ["O", 0.428, 0.6331, 0.9064], ["O", 0.6721, 0.6627, 0.9787], ["O", 0.7093, 0.9098, 0.9469], ["O", 0.6207, 0.5352, 0.5178], ["Si", 0.1059, 0.2324, 0.7391], ["O", 0.6361, 0.4206, 0.7676], ["O", 0.5645, 0.4788, 0.8789], ["Si", 0.1416, 0.7351, 0.9363], ["O", 0.788, 0.1386, 0.9402], ["O", 0.0821, 0.8456, 0.5417], ["O", 0.325, 0.6561, 0.7651], ["O", 0.0815, 0.6247, 0.8183], ["O", 0.2724, 0.3148, 0.4944], ["O", 0.9093, 0.1933, 0.5013], ["O", 0.0716, 0.1086, 0.755], ["Si", 0.3379, 0.436, 0.4866], ["Si", 0.4349, 0.5209, 0.8791], ["Si", 0.8994, 0.3349, 0.4965], ["O", 0.8756, 0.1315, 0.5779], ["Si", 0.2529, 0.991, 0.6252], ["O", 0.8316, 0.2917, 0.7903], ["O", 0.3429, 0.0882, 0.8018], ["O", 0.0127, 0.5579, 0.7393], ["Si", 0.5221, 0.605, 0.6241], ["Al", 0.4925, 0.3655, 0.7523], ["O", 0.6826, 0.3693, 0.9478], ["Si", 0.9467, 0.891, 0.9441], ["O", 0.5385, 0.3372, 0.6367], ["Si", 0.6214, 0.6337, 0.4853], ["O", 0.2399, 0.5192, 0.473], ["O", 0.1275, 0.145, 0.5167], ["Si", 0.0924, 0.2273, 0.9313], ["O", 0.477, 0.0794, 0.8962], ["O", 0.7143, 0.5614, 0.8331], ["Si", 0.1617, 0.048, 0.487], ["O", 0.9259, 0.4853, 0.8024], ["O", 0.0457, 0.1423, 0.8972], ["O", 0.4898, 0.1201, 0.5112], ["O", 0.0373, 0.5256, 0.5965], ["Si", 0.2682, 0.7577, 0.7392], ["O", 0.8138, 0.4098, 0.8871], ["O", 0.0265, 0.4989, 0.8804], ["O", 0.9865, 0.4722, 0.6699], ["O", 0.7461, 0.8392, 0.7456], ["Al", 0.2575, 0.2483, 0.6101], ["Si", 0.7016, 0.8883, 0.7041], ["O", 0.3144, 0.3506, 0.6401], ["Al", 0.02, 0.823, 0.7475], ["O", 0.529, 0.5285, 0.5857], ["Si", 0.6515, 0.5505, 0.7912], ["Al", 0.7689, 0.0096, 0.912], ["O", 0.7488, 0.7728, 0.8203], ["O", 0.4873, 0.7875, 0.959], ["O", 0.0953, 0.6559, 0.973]]}, "definitions": "The barrier for holes is the channel's valence edge less the insulator's, and that for electrons is the insulator's conduction edge less the channel's. By our own rule, the glass's valence edge passes over one filled level for every 20 anions, which in oxides usually puts it 0.2 to 0.7 eV under the highest, and with nitrogen can put it further. Its conduction edge passes over up to as many empty levels that are spread over fewer than ten atoms.", "run_times": ["r²SCAN and HSE06 on the channel's crystal in our DFT code (8 atoms): 279 s on 16 vCPUs (AMD EPYC).", "melt, quench and vibrations of the glass with PET-MAD, 6 runs (116 atoms): 2,184 to 2,346 s each on 4 vCPUs (AMD EPYC).", "r²SCAN relaxation of the glass in our DFT code, 6 runs (116 atoms): 107 to 225 s each on 16 vCPUs (AMD EPYC, Intel Xeon).", "levels of the glass in our DFT code, once with HSE06 and twice with dielectric-dependent PBE0, 6 runs (116 atoms): 189 to 423 s each on 16 vCPUs (AMD EPYC).", "melt and quench of the insulator on the channel with PET-MAD, 10 runs (274 atoms): 495 to 1,045 s each on 16 vCPUs (AMD EPYC, Intel Xeon).", "r²SCAN relaxation of the stack in our DFT code, 10 runs (274 atoms): 295 to 503 s each on 16 vCPUs (AMD EPYC, Intel Xeon)."]}